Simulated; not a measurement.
{"formula": "Li2IrO3", "space_group": "C2/m", "property": "the elastic constants, and the bulk, shear and Young's moduli, in HSE06+D3", "method": {"name": "small strains in HSE06, starting from the crystal as relaxed in HSE06+D3", "program": "dft", "run_in": "HSE06+D3", "as_run": ["The DFT code strained the relaxed crystal in HSE06+D3. Its stresses aren't corrected for its coarse k-mesh, since we make no such correction for a magnetic insulator."], "in_general": "The crystal is relaxed in HSE06, with D3 dispersion if its ground state is in HSE06+D3 or has layers, chains or molecules, and strained slightly along each independent direction, in its magnetic order. Each cell's atoms are relaxed on a coarse k-mesh, and r²SCAN's change of stress on a fine one corrects for that, except in magnetic, correlated or nearly gapless insulators. The moduli are Hill's means at 0 K. The DFT code relaxes the crystal and each strained cell's atoms, and gives the stresses. Our own scripts combine them and fit the constants."}, "notes": ["The DFT code strained the relaxed crystal in HSE06+D3. Its stresses aren't corrected for its coarse k-mesh, since we make no such correction for a magnetic insulator."], "values": {"bulk_modulus_in_HSE06+D3_in_GPa": 124, "shear_modulus_in_HSE06+D3_in_GPa": 61, "Young's_modulus_in_HSE06+D3_in_GPa": 157}, "structure": {"cell": {"a": 5.024, "b": 8.703, "c": 5.014, "beta": 109.39}, "sites": [["Li", "2a", 0, 0, 0], ["Li", "2d", 0, 0.5, 0.5], ["Li", "4g", 0, 0.3436, 0], ["Ir", "4h", 0, 0.1687, 0.5], ["O", "4i", 0.238, 0, 0.7378], ["O", "8j", 0.2512, 0.1708, 0.2616]], "relaxed_in": "HSE06+D3", "starting_structure": "a calculated one from the Open Quantum Materials Database"}, "notes_on_the_results": {"notes": ["Elastic constants in GPa (atoms relaxed under strains of about 1%, x along a and y in the plane of a and b, averaged over magnetic domains): C₁₁ = 190, C₁₂ = 102, C₁₃ = 71.8, C₂₂ = 188, C₂₃ = 88.8, C₃₃ = 215, C₄₄ = 65.6, C₅₅ = 62.1, C₆₆ = 73.7, C₁₅ = 9.7, C₂₅ = −5.1, C₃₅ = 3.7, C₄₆ = −3.1.", "A polycrystal, by Hill's mean: bulk modulus 124 GPa, shear modulus 60.9 GPa, Young's modulus 157 GPa, Poisson's ratio 0.29."]}, "run_times": {"this_calculation": ["HSE06+D3 relaxation in a fixed cell for the elastic constants, 13 runs (24 atoms, 50 k-points, spin-polarised): from 19 min to 45 min (both of those: 7 steps) on 16 vCPUs, summing to 6.1 h."]}}